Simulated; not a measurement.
{"material": "amorphous Al₀.₆Zr₀.₄O₁.₇ on monolayer MoSe₂", "family": "amorphous insulators on monolayer channels", "design": {"channel": "MoSe2", "host": "Al", "guest": "Zr", "share": 0.4, "nitrogen": 0}, "what": "one periodic stack of amorphous Al₀.₆Zr₀.₄O₁.₇ and monolayer MoSe₂, with two interfaces", "formula": "Al30Mo12Zr20H8O89Se24", "method": "A stack is periodic, with one perfect trigonal prismatic sheet of 12 formula units between the two faces of a film of the insulator. The film was melted and quenched alone by the learned potential PET-MAD, with every mass set to 25 u, and four hydrogens on each face, which extra anions balance (two H₂O in an oxide). Restraints kept it within 21 Å, the anions apart, and each hydrogen on an anion near its face. That potential, with D3's dispersion, laid the sheet on the film and set the stack's height. Then r²SCAN+rVV10 relaxed its atoms for up to about eight steps at Γ, and r²SCAN at one other k-point lined up the sheet and the film's middle by the potentials at their atoms. The insulator's edges are medians over 6 cells of the glass alone, which PET-MAD quenched and r²SCAN relaxed. They are from PBE0 with 1/ε∞ of exact exchange, in one snapshot of PET-MAD's zero-point and 300 K vibrations. The sheet is cut from the 2H crystal, as r²SCAN+rVV10 relaxes that. Its edges are the free sheet's in HSE06, each moved as spin–orbit coupling moves r²SCAN's. The code is our DFT code, but for the crystal, the spin–orbit shifts and the glass's ε∞, which are VASP's.", "check_against_measurements": {"summary": "This method failed its check, against 20 barriers for holes by photoemission on MoS₂ and WS₂ of one or more layers. A change of insulator was 1.31 eV off (root mean square), where 0.5 was allowed and predicting no change gives 1.28. The values were 1.0 eV off, and the worst, one each of TiO₂ and ZnO, 2.5 eV. Three changes of channel on silica were 0.95 eV off, against 0.57. Six conduction edges by internal photoemission were from 0.4 eV too low to 1.4 eV too high. These figures are from before hydrogen was tethered to the anions in the melt. The channel's gap, which the barrier for electrons subtracts, is unchecked, as are the density, the permittivity and the bonds.", "properties": {}}, "caveats": ["The barriers rest on the dipoles of the film's faces, which the potential and the assumed amount of hydrogen set, and the standard errors leave that out. The potential feels no long-range field, and nothing keeps a film unpolarised. So a stack's barriers are for the film's middle, between faces whose own can differ by 2 eV. An insulator that is grown on a sheet may meet it quite differently, and its screening of the sheet's gap isn't included.", "A stack has a gap if r²SCAN gives it over 0.3 eV at its one k-point. The others are averaged in, and the mean is unsound if they are the majority.", "By our own rule, a cell is partly crystallised if its cations' strongest Bragg peak is over half a perfect crystal's. Glassy ones have 0.15 to 0.4 of it, and some lie between.", "The hybrid's gaps of these glasses can miss those of real films by about 2 eV either way. Silica's is 9.9 eV against a measured 8.9 (Afanas'ev and Stesmans, 2000).", "The quick quench leaves defects in some films, such as molecules of water, or silicon with under four anions."], "this_stack": {"electron_barrier_ev": 2.012, "hole_barrier_ev": 2.826, "r2scan_gap_at_one_k_point_ev": 1.996}, "mean_of_all_stacks": {"electron_barrier_ev": 1.943, "hole_barrier_ev": 2.895, "percent_with_a_gap": 100.0}, "partly_crystallised": false, "strongest_bragg_peak_of_the_cations": 0.226, "closest_pair_across_without_hydrogen": {"atoms": "Se–O", "angstrom": 2.94}, "hydrogens_on_no_anion": 0, "oxygens_with_two_or_more_hydrogens": 0, "quench_ps": 14.1, "structure_from_learned_potential": {"lattice_angstrom": [[11.46, 0.0, 0.0], [-5.73, 9.924, 0.0], [0.0, 0.0, 25.345]], "sites_fractional": [["Mo", 0.1953, 0.6841, 0.0643], ["Se", 0.8617, 0.3497, 0.9989], ["Se", 0.8619, 0.3503, 0.1296], ["Mo", 0.3648, 0.0171, 0.0645], ["Se", 0.0286, 0.6828, 0.9984], ["Se", 0.028, 0.6833, 0.1291], ["Mo", 0.196, 0.1857, 0.0634], ["Se", 0.861, 0.8492, 0.999], ["Se", 0.8631, 0.8505, 0.1293], ["Mo", 0.3632, 0.5168, 0.0646], ["Se", 0.0281, 0.1833, 0.9983], ["Se", 0.029, 0.1838, 0.1294], ["Mo", 0.5286, 0.8493, 0.0646], ["Se", 0.1962, 0.5174, 0.9999], ["Se", 0.195, 0.5168, 0.1293], ["Mo", 0.5289, 0.3504, 0.0643], ["Se", 0.1992, 0.0178, 0.9997], ["Se", 0.1956, 0.019, 0.1268], ["Mo", 0.6952, 0.6828, 0.0646], ["Se", 0.3633, 0.3514, 0.9985], ["Se", 0.3616, 0.3497, 0.1296], ["Mo", 0.8621, 0.0167, 0.0641], ["Se", 0.5292, 0.6832, 0.9993], ["Se", 0.5288, 0.6831, 0.13], ["Mo", 0.6956, 0.1838, 0.0644], ["Se", 0.3625, 0.8499, 0.9989], ["Se", 0.362, 0.8496, 0.1299], ["Mo", 0.8615, 0.5162, 0.0641], ["Se", 0.5296, 0.1838, 0.9988], ["Se", 0.5294, 0.1842, 0.1298], ["Mo", 0.0282, 0.8493, 0.0633], ["Se", 0.6953, 0.5167, 0.9989], ["Se", 0.6956, 0.5163, 0.1297], ["Mo", 0.0278, 0.3494, 0.0642], ["Se", 0.6948, 0.0164, 0.9991], ["Se", 0.6955, 0.0167, 0.1294], ["O", 0.992, 0.4754, 0.3614], ["Zr", 0.6541, 0.7226, 0.6918], ["O", 0.4694, 0.1666, 0.5218], ["O", 0.9316, 0.3253, 0.594], ["Al", 0.1457, 0.1263, 0.5127], ["O", 0.1137, 0.322, 0.3732], ["Zr", 0.1097, 0.4585, 0.4273], ["O", 0.7537, 0.3845, 0.6528], ["O", 0.184, 0.8848, 0.2315], ["O", 0.9888, 0.642, 0.6594], ["O", 0.8834, 0.2694, 0.427], ["O", 0.5372, 0.752, 0.3205], ["O", 0.9671, 0.4079, 0.7154], ["Zr", 0.5421, 0.0836, 0.3494], ["Zr", 0.314, 0.5092, 0.6369], ["Al", 0.3681, 0.438, 0.7478], ["O", 0.076, 0.1138, 0.7092], ["Zr", 0.3683, 0.0132, 0.6877], ["Al", 0.3432, 0.922, 0.8169], ["O", 0.2604, 0.4255, 0.4521], ["O", 0.9149, 0.6575, 0.2656], ["O", 0.0295, 0.1882, 0.5123], ["Zr", 0.5797, 0.3909, 0.6853], ["O", 0.0625, 0.9499, 0.5218], ["O", 0.6868, 0.0346, 0.3489], ["O", 0.7236, 0.5996, 0.655], ["O", 0.0569, 0.9729, 0.9038], ["O", 0.9032, 0.0112, 0.4072], ["O", 0.0151, 0.4164, 0.5019], ["Al", 0.5713, 0.0946, 0.5386], ["Al", 0.3259, 0.6445, 0.7749], ["Al", 0.0779, 0.3483, 0.5531], ["Al", 0.0926, 0.8885, 0.7456], ["Al", 0.0535, 0.6545, 0.812], ["Al", 0.1248, 0.1629, 0.7737], ["O", 0.2444, 0.1494, 0.4558], ["O", 0.7536, 0.5545, 0.3624], ["O", 0.3903, 0.9441, 0.3025], ["O", 0.1531, 0.5804, 0.7973], ["Al", 0.4269, 0.2175, 0.7994], ["O", 0.4356, 0.3938, 0.3655], ["Al", 0.3805, 0.5028, 0.5028], ["O", 0.3496, 0.133, 0.6388], ["O", 0.7127, 0.9168, 0.6534], ["O", 0.5437, 0.5215, 0.7301], ["O", 0.2949, 0.9254, 0.4758], ["Zr", 0.8379, 0.0855, 0.4673], ["O", 0.4767, 0.6813, 0.4921], ["Al", 0.1538, 0.9652, 0.8538], ["O", 0.4343, 0.8684, 0.3952], ["O", 0.1546, 0.5407, 0.64], ["O", 0.5827, 0.3044, 0.8298], ["O", 0.4616, 0.1978, 0.3006], ["Zr", 0.5392, 0.8982, 0.6269], ["O", 0.4978, 0.6938, 0.6322], ["O", 0.9051, 0.1873, 0.6806], ["O", 0.8648, 0.8438, 0.6993], ["Al", 0.1438, 0.4274, 0.822], ["O", 0.8997, 0.497, 0.8354], ["Al", 0.8899, 0.0213, 0.6835], ["O", 0.1094, 0.3905, 0.2662], ["Zr", 0.1867, 0.1615, 0.6419], ["O", 0.695, 0.64, 0.5158], ["O", 0.4776, 0.2098, 0.7309], ["O", 0.7549, 0.3832, 0.5487], ["Al", 0.8343, 0.3513, 0.493], ["Zr", 0.3689, 0.7599, 0.3287], ["Al", 0.7649, 0.2875, 0.6029], ["O", 0.6527, 0.9143, 0.4486], ["Al", 0.3694, 0.0981, 0.463], ["O", 0.7635, 0.2268, 0.7844], ["O", 0.6944, 0.29, 0.3422], ["O", 0.2522, 0.5825, 0.3641], ["O", 0.9842, 0.0312, 0.6167], ["Al", 0.9459, 0.7759, 0.6583], ["O", 0.0612, 0.3972, 0.8819], ["O", 0.2074, 0.136, 0.2405], ["O", 0.9999, 0.7181, 0.762], ["O", 0.2606, 0.2106, 0.5628], ["O", 0.1143, 0.8624, 0.3277], ["Zr", 0.62, 0.9707, 0.7667], ["O", 0.4602, 0.4091, 0.5033], ["O", 0.1182, 0.9086, 0.6757], ["O", 0.6302, 0.5542, 0.2774], ["O", 0.7897, 0.4282, 0.4408], ["O", 0.3204, 0.5005, 0.8084], ["Al", 0.8819, 0.4958, 0.6991], ["O", 0.8164, 0.0383, 0.7545], ["O", 0.8914, 0.7657, 0.5926], ["Al", 0.4397, 0.294, 0.5517], ["O", 0.2704, 0.9419, 0.7554], ["O", 0.2653, 0.4782, 0.5543], ["O", 0.3302, 0.8313, 0.6488], ["Al", 0.8957, 0.2282, 0.7485], ["O", 0.6268, 0.1194, 0.6044], ["Zr", 0.3959, 0.8086, 0.471], ["O", 0.1507, 0.7482, 0.5692], ["O", 0.169, 0.8143, 0.8467], ["O", 0.3284, 0.0714, 0.8419], ["O", 0.0836, 0.9972, 0.796], ["Zr", 0.2533, 0.2875, 0.3958], ["O", 0.9067, 0.624, 0.5102], ["Zr", 0.6927, 0.8705, 0.3696], ["Zr", 0.7943, 0.6174, 0.4447], ["O", 0.3975, 0.8122, 0.7905], ["Al", 0.1582, 0.6965, 0.6325], ["Al", 0.9222, 0.9167, 0.5637], ["O", 0.9798, 0.782, 0.428], ["O", 0.749, 0.4592, 0.7432], ["Al", 0.6605, 0.7717, 0.4866], ["Al", 0.7376, 0.3638, 0.7995], ["O", 0.5928, 0.7859, 0.7524], ["Zr", 0.2655, 0.0447, 0.2915], ["O", 0.8379, 0.8264, 0.3286], ["O", 0.7272, 0.1665, 0.5043], ["Al", 0.0848, 0.7448, 0.2753], ["Al", 0.7989, 0.6627, 0.3057], ["O", 0.1329, 0.3132, 0.6228], ["Zr", 0.0082, 0.9242, 0.3749], ["O", 0.2021, 0.6665, 0.4642], ["O", 0.7969, 0.9161, 0.5226], ["Al", 0.0147, 0.3524, 0.6559], ["O", 0.3266, 0.5605, 0.7161], ["Al", 0.1182, 0.4991, 0.3152], ["O", 0.3376, 0.3568, 0.6777], ["Zr", 0.1, 0.7788, 0.5023], ["O", 0.3044, 0.2706, 0.7818], ["O", 0.5272, 0.0261, 0.8292], ["O", 0.5511, 0.3975, 0.602], ["Zr", 0.5793, 0.3859, 0.3301], ["O", 0.7006, 0.7267, 0.4236], ["Al", 0.8315, 0.3618, 0.3847], ["O", 0.178, 0.6627, 0.2842], ["O", 0.5435, 0.9977, 0.699], ["Zr", 0.7511, 0.5595, 0.5742], ["O", 0.0562, 0.2722, 0.7861], ["O", 0.4728, 0.139, 0.409], ["O", 0.4927, 0.9157, 0.5425], ["O", 0.1801, 0.1035, 0.3522], ["H", 0.1791, 0.2003, 0.2491], ["H", 0.5693, 0.5897, 0.2814], ["H", 0.1172, 0.4246, 0.2309], ["H", 0.1395, 0.9052, 0.2037], ["H", 0.5642, 0.1203, 0.8395], ["H", 0.9795, 0.9769, 0.8921], ["H", 0.9311, 0.4514, 0.8596], ["H", 0.1079, 0.4424, 0.9136]]}, "structure_after_r2scan": {"lattice_angstrom": [[11.46, 0.0, 0.0], [-5.73, 9.924, 0.0], [0.0, 0.0, 25.345]], "sites_fractional": [["Mo", 0.2355, 0.6855, 0.0637], ["Se", 0.9003, 0.3507, 0.9986], ["Se", 0.9019, 0.3513, 0.13], ["Mo", 0.4041, 0.0181, 0.0637], ["Se", 0.068, 0.684, 0.9979], ["Se", 0.0683, 0.6836, 0.1291], ["Mo", 0.2356, 0.1861, 0.0629], ["Se", 0.9, 0.8492, 0.9993], ["Se", 0.9035, 0.8519, 0.1301], ["Mo", 0.4029, 0.5178, 0.064], ["Se", 0.0676, 0.1851, 0.9981], ["Se", 0.0694, 0.1855, 0.1293], ["Mo", 0.5684, 0.8506, 0.0643], ["Se", 0.2359, 0.5184, 0.9988], ["Se", 0.2353, 0.5184, 0.1291], ["Mo", 0.5683, 0.3509, 0.064], ["Se", 0.2378, 0.0181, 0.9983], ["Se", 0.2377, 0.0211, 0.1272], ["Mo", 0.735, 0.684, 0.0651], ["Se", 0.4031, 0.3522, 0.9977], ["Se", 0.4013, 0.3507, 0.1295], ["Mo", 0.9025, 0.018, 0.0642], ["Se", 0.5698, 0.6847, 0.9988], ["Se", 0.568, 0.684, 0.1303], ["Mo", 0.7353, 0.1847, 0.0643], ["Se", 0.403, 0.8512, 0.9981], ["Se", 0.4017, 0.8511, 0.1298], ["Mo", 0.9013, 0.5174, 0.0641], ["Se", 0.5697, 0.1852, 0.9981], ["Se", 0.5688, 0.1846, 0.1298], ["Mo", 0.069, 0.8511, 0.0635], ["Se", 0.7349, 0.5182, 0.9987], ["Se", 0.7348, 0.5166, 0.1301], ["Mo", 0.0675, 0.351, 0.0639], ["Se", 0.7352, 0.0176, 0.9988], ["Se", 0.7355, 0.0178, 0.1298], ["O", 0.9885, 0.4776, 0.3627], ["Zr", 0.6415, 0.7206, 0.6908], ["O", 0.455, 0.1657, 0.5204], ["O", 0.9165, 0.321, 0.5941], ["Al", 0.1311, 0.1261, 0.5113], ["O", 0.1149, 0.3446, 0.3643], ["Zr", 0.1017, 0.4701, 0.4304], ["O", 0.7427, 0.3856, 0.6527], ["O", 0.1719, 0.874, 0.2337], ["O", 0.9763, 0.6432, 0.659], ["O", 0.8812, 0.2711, 0.4279], ["O", 0.5297, 0.7547, 0.3224], ["O", 0.9562, 0.4087, 0.7151], ["Zr", 0.5336, 0.0816, 0.3508], ["Zr", 0.3013, 0.5087, 0.6364], ["Al", 0.356, 0.4367, 0.7471], ["O", 0.0642, 0.112, 0.7094], ["Zr", 0.3571, 0.013, 0.6869], ["Al", 0.3353, 0.9223, 0.8171], ["O", 0.2362, 0.4118, 0.4525], ["O", 0.9082, 0.6517, 0.27], ["O", 0.0132, 0.1855, 0.5132], ["Zr", 0.5676, 0.3903, 0.6848], ["O", 0.0472, 0.9499, 0.5215], ["O", 0.6813, 0.0366, 0.3533], ["O", 0.7059, 0.5955, 0.6541], ["O", 0.0727, 0.0003, 0.9065], ["O", 0.8985, 0.0128, 0.4083], ["O", 0.0043, 0.4202, 0.504], ["Al", 0.5575, 0.0943, 0.5375], ["Al", 0.3154, 0.6433, 0.7748], ["Al", 0.0643, 0.3464, 0.5535], ["Al", 0.0862, 0.8865, 0.7469], ["Al", 0.0448, 0.6542, 0.8131], ["Al", 0.114, 0.1608, 0.7738], ["O", 0.2261, 0.1458, 0.4535], ["O", 0.7407, 0.5516, 0.3646], ["O", 0.3848, 0.9457, 0.3022], ["O", 0.1435, 0.5792, 0.7983], ["Al", 0.4185, 0.2187, 0.7989], ["O", 0.4217, 0.3912, 0.3677], ["Al", 0.3638, 0.4973, 0.5011], ["O", 0.3369, 0.1329, 0.6385], ["O", 0.7001, 0.9154, 0.6532], ["O", 0.531, 0.5193, 0.7295], ["O", 0.2833, 0.9274, 0.4743], ["Zr", 0.8244, 0.0829, 0.4668], ["O", 0.4608, 0.6761, 0.4897], ["Al", 0.1494, 0.9701, 0.8548], ["O", 0.4235, 0.8775, 0.3953], ["O", 0.1413, 0.54, 0.6385], ["O", 0.5734, 0.3081, 0.8293], ["O", 0.4523, 0.1966, 0.3007], ["Zr", 0.5269, 0.897, 0.6261], ["O", 0.4847, 0.6925, 0.6314], ["O", 0.8937, 0.1867, 0.6811], ["O", 0.8514, 0.8419, 0.6986], ["Al", 0.1347, 0.426, 0.8224], ["O", 0.8903, 0.4984, 0.8362], ["Al", 0.8777, 0.0202, 0.6838], ["O", 0.1359, 0.4072, 0.2639], ["Zr", 0.1746, 0.1619, 0.6417], ["O", 0.6809, 0.6377, 0.516], ["O", 0.4669, 0.2086, 0.7304], ["O", 0.7424, 0.3819, 0.5487], ["Al", 0.8241, 0.3509, 0.4938], ["Zr", 0.3594, 0.7608, 0.329], ["Al", 0.7511, 0.2865, 0.6031], ["O", 0.6395, 0.9106, 0.4483], ["Al", 0.3556, 0.1002, 0.461], ["O", 0.755, 0.2304, 0.7848], ["O", 0.6867, 0.2881, 0.3442], ["O", 0.252, 0.5956, 0.372], ["O", 0.9719, 0.0295, 0.6174], ["Al", 0.9387, 0.7811, 0.6579], ["O", 0.0541, 0.3947, 0.8824], ["O", 0.2027, 0.1322, 0.2378], ["O", 0.9931, 0.7158, 0.7617], ["O", 0.246, 0.2083, 0.5619], ["O", 0.1108, 0.8622, 0.3299], ["Zr", 0.6081, 0.9671, 0.7664], ["O", 0.4445, 0.4051, 0.5021], ["O", 0.1093, 0.9092, 0.6768], ["O", 0.6227, 0.5422, 0.2783], ["O", 0.7851, 0.429, 0.441], ["O", 0.3108, 0.4993, 0.8077], ["Al", 0.8714, 0.4971, 0.6993], ["O", 0.8044, 0.0368, 0.7543], ["O", 0.8772, 0.766, 0.5931], ["Al", 0.4257, 0.2923, 0.5512], ["O", 0.2631, 0.9394, 0.7549], ["O", 0.2525, 0.4759, 0.5536], ["O", 0.3191, 0.8298, 0.6483], ["Al", 0.8846, 0.2281, 0.7489], ["O", 0.6118, 0.1188, 0.6036], ["Zr", 0.3855, 0.8097, 0.4698], ["O", 0.1384, 0.7552, 0.5705], ["O", 0.1597, 0.8162, 0.8469], ["O", 0.3227, 0.0724, 0.8406], ["O", 0.0755, 0.9957, 0.7963], ["Zr", 0.2357, 0.2859, 0.3916], ["O", 0.896, 0.6254, 0.5111], ["Zr", 0.6863, 0.8685, 0.3693], ["Zr", 0.7851, 0.6171, 0.4453], ["O", 0.3875, 0.8106, 0.7912], ["Al", 0.1462, 0.6966, 0.6323], ["Al", 0.9074, 0.9163, 0.5638], ["O", 0.9704, 0.7805, 0.4282], ["O", 0.7382, 0.4604, 0.7431], ["Al", 0.6462, 0.7688, 0.4864], ["Al", 0.7285, 0.3669, 0.7998], ["O", 0.5793, 0.7822, 0.7517], ["Zr", 0.2572, 0.0422, 0.2899], ["O", 0.8306, 0.8232, 0.3294], ["O", 0.7131, 0.1656, 0.5026], ["Al", 0.0777, 0.737, 0.2796], ["Al", 0.7884, 0.657, 0.3074], ["O", 0.1201, 0.313, 0.6227], ["Zr", 0.0015, 0.9241, 0.3753], ["O", 0.1887, 0.6686, 0.4665], ["O", 0.7808, 0.9133, 0.5231], ["Al", 0.0011, 0.3511, 0.6559], ["O", 0.3142, 0.5601, 0.7154], ["Al", 0.1213, 0.4854, 0.3205], ["O", 0.3247, 0.3562, 0.6769], ["Zr", 0.0889, 0.7827, 0.5028], ["O", 0.2938, 0.2692, 0.7808], ["O", 0.5196, 0.0259, 0.8283], ["O", 0.538, 0.3942, 0.6012], ["Zr", 0.5663, 0.3786, 0.3337], ["O", 0.6932, 0.7283, 0.424], ["Al", 0.827, 0.3614, 0.385], ["O", 0.1725, 0.6564, 0.2886], ["O", 0.5319, 0.9955, 0.6983], ["Zr", 0.7381, 0.5585, 0.5743], ["O", 0.0461, 0.2713, 0.7858], ["O", 0.4617, 0.1477, 0.4073], ["O", 0.4807, 0.9152, 0.5408], ["O", 0.1675, 0.1038, 0.3493], ["H", 0.1745, 0.1983, 0.2412], ["H", 0.5596, 0.5728, 0.2708], ["H", 0.1464, 0.4537, 0.2312], ["H", 0.1246, 0.8872, 0.205], ["H", 0.5594, 0.12, 0.8389], ["H", 0.9887, 0.9969, 0.8998], ["H", 0.9197, 0.4521, 0.8609], ["H", 0.1013, 0.4368, 0.9145]]}, "definitions": "The barrier for holes is the channel's valence edge less the insulator's, and that for electrons is the insulator's conduction edge less the channel's. By our own rule, the glass's valence edge passes over one filled level for every 20 anions, which in oxides usually puts it 0.2 to 0.7 eV under the highest, and with nitrogen can put it further. Its conduction edge passes over up to as many empty levels that are spread over fewer than ten atoms.", "run_times": ["r²SCAN and HSE06 on the channel in our DFT code, 2 runs (3 to 12 atoms): 10 to 58 s each on 16 vCPUs (AMD EPYC).", "melt, quench and vibrations of the glass with PET-MAD, 6 runs (108 atoms): 985 to 3,198 s each on 4 vCPUs (AMD EPYC, Intel Xeon).", "r²SCAN relaxation of the glass in our DFT code, 6 runs (108 atoms): 69 to 282 s each on 16 vCPUs (AMD EPYC, Intel Xeon).", "levels of the glass in our DFT code, once with HSE06 and twice with dielectric-dependent PBE0, 6 runs (108 atoms): 236 to 320 s each on 16 vCPUs (AMD EPYC).", "melt and quench of the film with PET-MAD, 16 runs (147 atoms): 2,376 to 3,524 s each on 4 vCPUs (AMD EPYC).", "relaxation of the sheet on the film with PET-MAD and D3, 16 runs (183 atoms): 466 to 1,079 s each on 4 vCPUs (AMD EPYC).", "r²SCAN+rVV10 relaxation of the stack in our DFT code, 16 runs (183 atoms): 92 to 202 s each on 16 vCPUs (AMD EPYC, Intel Xeon)."]}